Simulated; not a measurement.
{"material": "P6/mmm NbAu₂(11-20) on P-3m1 HfTe₂(0001)", "family": "joints between two conductors", "design": {"substrate": "HfTe2", "film": "NbAu2", "fit": 1}, "method": "One abrupt interface between two stoichiometric slabs in vacuum, at 0 K, with the film strained to the substrate. Indices are on the axes of each space group's standard setting. Each crystal was relaxed beforehand in r²SCAN+rVV10 in VASP. The learned potential PET-MAD ranked its faces and endings, and with D3 chose the arrangement, and but for magnetic metals and some other magnets set the film's thinning and inner displacements and each slab's far face, which DFT holds as they are. r²SCAN+rVV10 in our DFT code (PAW, 480 eV, dipole correction) relaxed up to 6 Å on each side of the interface, and the same atoms of each slab alone, for up to three pairs of endings. The values are those of the pair with the highest work of separation less the cost of its two cuts, which is the potential's less what the bare slabs gain in DFT.", "check_against_measurements": {"summary": "The works were compared with published values for 30 pairs. The 6 pairs of solid elements, whose values rest on estimated surface energies, were 0.27 J/m² off (root mean square), but the 24 of a metal on a carbide, nitride or boride, mostly measured as liquid drops and then raised by 28% (the median by which the solid metals' calculated surface energies exceed their liquids' measured surface tensions), were 1.3 J/m² too high on average, and their differences hardly beat predicting none (1.15 against 1.26 J/m²). The work functions of 41 faces, nearly all of elements, were 0.31 eV off, and 0.11 eV too low on average. Works between other compounds, and the distance, are unchecked. About a fifth of the library was added after this comparison: most of its magnets, ordered alloys and semimetals, every crystal of over 24 atoms, and those with Pr, Nd or a noble gas.", "properties": {"work of separation": {"bar": "missed, with an error in a change of 1.18 J/m², against a bar of 0.45 and 1.44 for predicting no change", "least_change_taken_as_resolved": "1.45 J/m²"}, "contact potential": {"bar": "missed, with an error in a change of 0.41 eV, against a bar of 0.30 and 0.82 for predicting no change", "least_change_taken_as_resolved": "0.45 eV"}}}, "warnings": ["Nothing tests how far the two crystals would react in time, or whether this interface could be grown. Other faces, endings or oxygen contents can give very different values."], "caution": "Some of these results are doubtful; see the notes after them.", "substrate": {"formula": "HfTe2", "space_group": "P-3m1", "lattice_lengths_A": [3.964, 3.964, 6.768], "face": "(0001)", "cells_in_the_ending": 1, "outer_planes_before_relaxing": "Te, Hf at 1.7 Å", "on_the_relaxed_bare_face": "each element's outermost atom lies at a depth of 0.0 Å for Te and 1.8 Å for Hf", "bare_work_function_eV": 4.85}, "film": {"formula": "NbAu2", "space_group": "P6/mmm", "lattice_lengths_A": [4.65, 4.65, 2.733], "face": "(11-20)", "cells_in_the_ending": 1, "outer_planes_before_relaxing": "NbAu₂, NbAu₂ at 2.3 Å", "on_the_relaxed_bare_face": "each element's outermost atom lies at a depth of 0.0 Å for Au and 0.4 Å for Nb", "note": "The lattice lengths are the unstrained crystal's, and the bare levels the strained film's.", "bare_work_function_eV": 5.21}, "fit": "5 cells of NbAu₂(11-20) on 8 of HfTe₂(0001), with [1-100] along [11-20], in 108.9 Å² and 123 atoms; the film is strained by +0.5% and −1.6% in the plane and +0.8% along its normal", "values": {"work_of_separation_J_per_m2": 1.05, "shortest_distance_across_A": 2.72, "contact_potential_eV": 0.35}, "standard_errors": {}, "definitions": {"work_of_separation_J_per_m2": "The energy to part the interface into two relaxed slabs, with the film still strained.", "shortest_distance_across_A": "The shortest distance between an atom of the substrate and one of the film.", "contact_potential_eV": "The film's work function less the substrate's, on the bare faces that join."}, "search": ["the learned potential PET-MAD, with D3's dispersion, relaxed 32 placings, and has a work of separation of 1.09 J/m² for this one", "HfTe₂ ends, before relaxing and in one cell of its face, in Te, Hf at 1.7 Å", "NbAu₂ ends, before relaxing and in one cell of its face, in NbAu₂, NbAu₂ at 2.3 Å"], "other_endings": [], "bonding": "shortest distance across 2.72 Å (Au–Te, the film's atom first); contacts within 1.17 times their covalent radii and 0.7 Å of both atoms' shortest: Au–Te 7.3 per nm² at 2.72–3.14 Å, Nb–Te 4.6 per nm² at 2.91–3.15 Å", "structure": {"cell_A": [[7.928, 0.0, 0.0], [0.0, 13.732, 0.0], [0.0, 0.0, 35.84]], "symbols": "Te Hf Te Te Hf Te Te Hf Te Te Hf Te Te Hf Te Te Hf Te Te Hf Te Te Hf Te Te Hf Te Te Hf Te Te Hf Te Te Hf Te Te Hf Te Te Hf Te Te Hf Te Te Hf Te Nb Au Au Nb Au Au Nb Au Au Nb Au Au Nb Au Au Nb Au Au Nb Au Au Nb Au Au Nb Au Au Nb Au Au Nb Au Au Nb Au Au Nb Au Au Nb Au Au Nb Au Au Nb Au Au Nb Au Au Nb Au Au Nb Au Au Nb Au Au Nb Au Au Nb Au Au Nb Au Au Nb Au Au Nb Au Au", "substrate_atoms": 48, "positions_from_the_learned_potential_A": [[1.98, 1.14, 6.7], [7.92, 13.72, 8.45], [7.92, 2.29, 10.2], [1.99, 1.17, 13.48], [0.06, 13.7, 15.21], [7.92, 2.29, 16.88], [5.94, 1.14, 6.7], [3.96, 13.72, 8.45], [3.96, 2.29, 10.2], [5.97, 1.13, 13.51], [3.95, 0.03, 15.2], [3.89, 2.29, 17.17], [3.96, 4.57, 6.7], [1.98, 3.42, 8.45], [1.98, 5.72, 10.2], [3.96, 4.57, 13.46], [2.0, 3.46, 15.21], [2.03, 5.74, 17.08], [1.98, 8.01, 6.7], [7.92, 6.86, 8.45], [7.92, 9.15, 10.2], [1.98, 8.0, 13.42], [0.04, 6.89, 15.2], [0.01, 9.19, 16.92], [7.92, 4.57, 6.7], [5.94, 3.42, 8.45], [5.94, 5.72, 10.2], [7.93, 4.57, 13.51], [5.91, 3.43, 15.2], [5.95, 5.74, 16.9], [5.94, 8.01, 6.7], [3.96, 6.86, 8.45], [3.96, 9.15, 10.2], [5.95, 8.01, 13.48], [3.95, 6.86, 15.17], [3.89, 9.13, 17.02], [3.96, 11.44, 6.7], [1.98, 10.29, 8.45], [1.98, 12.59, 10.2], [3.97, 11.48, 13.47], [1.97, 10.28, 15.13], [2.06, 12.53, 17.07], [7.92, 11.44, 6.7], [5.94, 10.29, 8.45], [5.94, 12.59, 10.2], [7.9, 11.44, 13.47], [5.91, 10.29, 15.21], [5.95, 12.61, 16.9], [3.03, 11.89, 28.78], [0.49, 13.27, 29.14], [5.58, 13.27, 29.14], [6.99, 11.89, 26.74], [4.38, 13.27, 26.65], [1.68, 13.27, 26.65], [3.03, 11.9, 24.33], [0.4, 13.28, 24.33], [5.66, 13.28, 24.33], [7.0, 11.88, 21.93], [4.37, 13.27, 22.01], [1.7, 13.26, 22.02], [2.98, 11.91, 19.83], [0.41, 13.27, 19.61], [5.58, 13.26, 19.6], [3.03, 0.91, 28.78], [0.49, 2.28, 29.14], [5.58, 2.29, 29.14], [6.99, 0.91, 26.74], [4.38, 2.28, 26.65], [1.68, 2.28, 26.65], [3.03, 0.91, 24.33], [0.4, 2.29, 24.33], [5.66, 2.29, 24.33], [7.0, 0.89, 21.92], [4.37, 2.29, 22.02], [1.69, 2.28, 22.01], [3.07, 0.93, 19.84], [0.53, 2.28, 19.58], [5.71, 2.28, 19.64], [3.03, 3.65, 28.78], [0.49, 5.03, 29.14], [5.58, 5.03, 29.14], [6.99, 3.65, 26.74], [4.38, 5.03, 26.65], [1.68, 5.03, 26.65], [3.03, 3.66, 24.33], [0.4, 5.04, 24.33], [5.66, 5.04, 24.33], [6.99, 3.67, 21.93], [4.38, 5.04, 22.01], [1.7, 5.03, 22.02], [3.06, 3.63, 19.82], [0.39, 5.03, 19.64], [5.57, 5.04, 19.58], [3.03, 6.4, 28.78], [0.49, 7.78, 29.14], [5.58, 7.78, 29.14], [6.99, 6.4, 26.74], [4.38, 7.78, 26.65], [1.68, 7.77, 26.65], [3.03, 6.41, 24.33], [0.4, 7.78, 24.33], [5.66, 7.78, 24.33], [7.0, 6.41, 21.94], [4.35, 7.78, 22.03], [1.68, 7.78, 22.01], [2.99, 6.39, 19.82], [0.47, 7.78, 19.58], [5.63, 7.78, 19.63], [3.03, 9.15, 28.78], [0.49, 10.52, 29.14], [5.58, 10.53, 29.14], [6.99, 9.15, 26.74], [4.38, 10.52, 26.65], [1.68, 10.52, 26.65], [3.03, 9.15, 24.33], [0.4, 10.53, 24.33], [5.66, 10.53, 24.33], [6.98, 9.15, 21.95], [4.36, 10.52, 22.02], [1.69, 10.52, 22.01], [3.07, 9.14, 19.82], [0.45, 10.52, 19.6], [5.61, 10.53, 19.6]], "relaxed_positions_A": [[1.98, 1.14, 6.7], [7.92, 13.72, 8.45], [7.92, 2.29, 10.2], [1.99, 1.14, 13.46], [0.04, 13.73, 15.2], [7.97, 2.3, 16.86], [5.94, 1.14, 6.7], [3.96, 13.72, 8.45], [3.96, 2.29, 10.2], [5.97, 1.13, 13.47], [3.96, 0.05, 15.18], [3.93, 2.31, 17.12], [3.96, 4.57, 6.7], [1.98, 3.42, 8.45], [1.98, 5.72, 10.2], [3.98, 4.55, 13.44], [2.02, 3.46, 15.17], [2.03, 5.72, 17.06], [1.98, 8.01, 6.7], [7.92, 6.86, 8.45], [7.92, 9.15, 10.2], [1.99, 7.99, 13.44], [0.02, 6.88, 15.2], [0.05, 9.18, 16.93], [7.92, 4.57, 6.7], [5.94, 3.42, 8.45], [5.94, 5.72, 10.2], [7.95, 4.58, 13.48], [5.95, 3.42, 15.18], [5.94, 5.72, 16.88], [5.94, 8.01, 6.7], [3.96, 6.86, 8.45], [3.96, 9.15, 10.2], [5.96, 8.01, 13.48], [3.97, 6.86, 15.15], [3.93, 9.13, 17.0], [3.96, 11.44, 6.7], [1.98, 10.29, 8.45], [1.98, 12.59, 10.2], [3.99, 11.45, 13.48], [1.99, 10.3, 15.13], [2.06, 12.57, 17.06], [7.92, 11.44, 6.7], [5.94, 10.29, 8.45], [5.94, 12.59, 10.2], [7.93, 11.44, 13.46], [5.96, 10.3, 15.21], [5.93, 12.62, 16.88], [3.03, 11.89, 28.78], [0.49, 13.26, 29.13], [5.58, 13.26, 29.13], [6.99, 11.88, 26.74], [4.38, 13.26, 26.64], [1.68, 13.26, 26.64], [3.03, 11.89, 24.32], [0.4, 13.27, 24.32], [5.66, 13.27, 24.32], [7.01, 11.86, 21.94], [4.4, 13.27, 21.98], [1.71, 13.27, 22.01], [2.95, 11.88, 19.83], [0.4, 13.27, 19.63], [5.59, 13.26, 19.55], [3.03, 0.9, 28.78], [0.49, 2.28, 29.13], [5.58, 2.28, 29.13], [6.99, 0.9, 26.74], [4.38, 2.28, 26.64], [1.68, 2.27, 26.64], [3.03, 0.91, 24.32], [0.4, 2.28, 24.32], [5.66, 2.28, 24.32], [6.99, 0.88, 21.93], [4.35, 2.28, 22.01], [1.66, 2.28, 21.97], [3.08, 0.92, 19.82], [0.49, 2.28, 19.54], [5.69, 2.28, 19.65], [3.03, 3.65, 28.78], [0.49, 5.02, 29.13], [5.58, 5.02, 29.13], [6.99, 3.65, 26.74], [4.38, 5.02, 26.64], [1.68, 5.02, 26.64], [3.03, 3.65, 24.32], [0.4, 5.03, 24.32], [5.66, 5.03, 24.32], [6.99, 3.68, 21.93], [4.4, 5.02, 21.97], [1.72, 5.02, 22.01], [3.04, 3.63, 19.81], [0.4, 5.02, 19.65], [5.59, 5.04, 19.54], [3.03, 6.39, 28.78], [0.49, 7.77, 29.13], [5.58, 7.77, 29.13], [6.99, 6.39, 26.74], [4.38, 7.77, 26.64], [1.68, 7.76, 26.64], [3.03, 6.4, 24.32], [0.4, 7.78, 24.32], [5.66, 7.78, 24.32], [7.0, 6.43, 21.95], [4.34, 7.76, 22.03], [1.67, 7.77, 21.99], [2.98, 6.41, 19.81], [0.44, 7.78, 19.58], [5.64, 7.77, 19.65], [3.03, 9.14, 28.78], [0.49, 10.52, 29.13], [5.58, 10.52, 29.13], [6.99, 9.14, 26.74], [4.38, 10.52, 26.64], [1.68, 10.51, 26.64], [3.03, 9.14, 24.32], [0.4, 10.52, 24.32], [5.66, 10.52, 24.32], [6.97, 9.14, 21.95], [4.35, 10.53, 22.02], [1.68, 10.52, 22.0], [3.1, 9.15, 19.79], [0.43, 10.51, 19.59], [5.62, 10.53, 19.63]], "largest_force_eV_per_A": 0.033}, "notes_on_the_results": {"warnings": ["HfTe₂ has few states at its Fermi level, which its faces, strain or doping can therefore move, and it's calculated without spin–orbit coupling."]}, "run_times": ["structure search with the learned potential PET-MAD and D3 (123 atoms): 184 s on 16 vCPUs (AMD EPYC).", "r²SCAN+rVV10 relaxation of a slab in our DFT code, 3 runs (48 to 123 atoms): 41 to 452 s each on 16 vCPUs (AMD EPYC, Intel Xeon).", "r²SCAN+rVV10 single point of a slab in our DFT code (123 atoms): 307 s on 60 vCPUs (Intel Xeon).", "r²SCAN+rVV10 single point of a slab in our DFT code, 2 runs (48 to 75 atoms): 177 to 187 s each on 16 vCPUs (AMD EPYC)."]}